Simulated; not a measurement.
{"formula": "HfAsS", "space_group": "Immm", "property": "electron–phonon coupling and superconductivity", "method": {"name": "Harmonic phonons and their coupling to the electrons by linear response in r²SCAN, without spin–orbit coupling, and then the isotropic Eliashberg equations, with an assumed μ* of 0.13, the conventional value (arXiv:cond-mat/9604124), which we take at the phonons' root mean square energy", "program": "dft", "known_error": "In our tests on 39 superconductors it gave 0.3 to 5.5 times the measured transition temperature, and typically 1.3 times, on 20 its λ was typically 1.5 times the value inferred from experiment, and a few metals that hardly superconduct, or don't, got transitions of up to 12 K."}, "notes": ["The mesh of phonons stands for a supercell 12 Å wide. The electrons' smearing of 0.4 eV, with which the phonons were calculated, can hide a weak charge-density wave. For the sums over the Fermi surface, the phonons and their coupling were interpolated onto a much denser mesh.", "A transition temperature of zero means that none was found down to 0.1 K."], "caution": "Some of these results are doubtful; see the notes after them.", "structure": {"cell": {"a": 3.61, "b": 5.084, "c": 12.357}, "sites": [["Hf", "4i", 0, 0, 0.3619], ["As", "4g", 0, 0.2361, 0], ["S", "4j", 0.5, 0, 0.2133]], "relaxed_in": "r²SCAN", "starting_structure": "a calculated one from the Alexandria database"}, "values": {"electron_phonon_coupling_lambda": 0.31, "lambda_by_the_element_that_moves": {"Hf": 0.11, "As": 0.14, "S": 0.05}, "three_lowest_branches_share_of_lambda_percent": 24, "most_strongly_coupled_share_of_the_zone_that_gives_half_of_lambda_percent": 10, "superconducting_temperature_K": 0.0, "superconducting_temperature_at_other_mu_star_K": {"0.10": 0, "0.16": 0}, "superconducting_temperature_anisotropic_K": 0.0, "sommerfeld_coefficient_with_phonon_enhancement_mJ_per_K2_per_mol_of_formula_units": 1.5, "states_of_both_spins_at_fermi_level_per_eV_per_atom": 0.16, "plasma_energy_eV": 1.9, "root_mean_square_fermi_speed_1e6_m_per_s": 0.41, "coupling_weighted_logarithmic_mean_phonon_energy_meV": 14, "coupling_weighted_root_mean_square_phonon_energy_meV": 18, "lambda_times_mean_square_phonon_energy_meV2": 100, "phonon_energy_below_which_half_of_lambda_lies_meV": 13, "highest_phonon_energy_meV": 42}, "ground_state": {"method": "r²SCAN", "program": "dft", "energy_above_hull_meV_per_atom": 0, "magnetic_order": "none"}, "notes_on_the_results": {"notes": ["With an eighth of the points on the mesh for the Fermi surface, λ comes out 1% lower. The full mesh's density of states is within 3% of the converged one. The phonons' own mesh wasn't refined. The phonons were calculated directly at none of the wavevectors that would double the primitive cell, so an instability there could be missed."]}, "run_times": {"this_property": ["r²SCAN single point, 2 runs (6 atoms): 13 s (96 k-points) and 23 s (800 k-points) on 4 vCPUs (Intel Xeon).", "r²SCAN relaxation (6 atoms, 320 k-points, 2 steps): 21 s on 4 vCPUs (Intel Xeon).", "r²SCAN DFPT electron–phonon coupling with its ground state, Boltzmann resistivity and Eliashberg equations (6 atoms, 405 k-points, 15-point q-mesh, 7,680-point fine k- and q-mesh): 40 min on 60 vCPUs (Intel Xeon).", "Together these used 41 vCPU-hours."]}}